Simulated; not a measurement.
{"formula": "Nb5N6", "space_group": "P6_3/mcm", "property": "surface energy and work function", "of": {"face": "(0 0 0 1)", "termination": "half a plane of Nb, with 3 N at 1.27 Å beneath it as cut"}, "method": {"name": "r²SCAN on a slab", "program": "dft", "known_error": "In our r²SCAN tests, work functions were 0.2 eV too low on average and up to 0.7 (37 faces of 16 crystals), and five elements' mean surface energies within 21% of measurement; compounds' are untested."}, "notes": ["The surface stress is rough: in our test on one face of a metal, it went from 0.8 to 1.9 N/m with the mesh and the thickness.", "The cut leaves half of one plane on each side, and a face that ends in a whole plane can have very different values.", "The cut breaks 38.3 Nb–Nb (3.01 to 3.14 Å) and 25.5 Nb–N (2.14 Å) bonds per nm², for the two new faces together.", "The slab is bare and stoichiometric. A learned potential (PET-OMat) chose its cut and starting positions, from which r²SCAN relaxed it. A reconstruction may have been missed, and no other thickness was tried."], "values": {"surface_energy_J_per_m2": 2.26, "work_function_eV": 3.32, "tensile_surface_stress_averaged_over_directions_N_per_m": -0.1, "outer_atoms_move_out_from_slab_middle_A": {"Nb": -0.36}}, "structure": {"cell": {"a": 5.21, "c": 10.405}, "sites": [["Nb", "4d", "1/3", "2/3", 0], ["Nb", "6g", 0.3244, 0, 0.25], ["N", "12k", 0.3414, 0, 0.6221]], "relaxed_in": "r²SCAN", "starting_structure": "a measured one from the Crystallography Open Database", "slab": {"atoms": 22, "thickness_A": 10.4, "surface_cell": {"a": 5.21, "b": 5.21, "gamma": 120.0}}}, "ground_state": {"method": "r²SCAN", "program": "dft", "energy_above_hull_meV_per_atom": 0, "magnetic_order": "none"}, "run_times": {"this_property": ["The learned potential PET-OMat, first guess at the structure, which DFT may not use (22 atoms): 9 s on 4 vCPUs (Intel Xeon).", "The learned potential PET-OMat, screening and relaxations of candidate slabs, 4 runs: from 39 s (at most 112 atoms, 1 face) to 2.3 min (at most 200 atoms, 3 faces) on 16 vCPUs (Intel Xeon), summing to 5.8 min.", "r²SCAN relaxation in a fixed cell, 4 runs (cell with vacuum): from 56 s (22 atoms, 49 k-points, 6 steps) to 13 min (66 atoms, 28 k-points, 7 steps) on 16 vCPUs, summing to 32 min.", "r²SCAN single point, 7 runs: from 12 s (22 atoms, 847 k-points) to 8.3 min (66 atoms, 66 k-points, cell with vacuum) on 16 vCPUs, summing to 19 min.", "Together these used 15 vCPU-hours.", "These runs were for 4 cuts of its faces together."]}}